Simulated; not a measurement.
{"formula": "Ba3Ir4In4", "space_group": "I-43m", "property": "Bader charges", "method": {"name": "r²SCAN, with Bader's analysis of the density", "program": "our DFT code", "known_error": "In our tests on over 100 crystals, our DFT code's and VASP's mean charges of an element differed by 0.01 e in the median, and by about 0.3 e at most, in perchlorates, where our DFT code's match a calculation with all the electrons."}, "notes": ["A Bader charge is not an oxidation state: in a salt it's usually smaller, and in an alloy it also counts how the atoms share the space.", "Our own script averages the atoms' charges, and gives any maximum of the density on a bond between two like atoms of a non-metal or metalloid to those atoms.", "Electrons between the atoms, as in an electride, count as an atom's unless the density has a maximum there.", "The values leave out spin–orbit coupling."], "values": {"mean_charges_e": {"Ba": 1.2, "Ir": -1.01, "In": 0.11}, "mean_basin_volumes_Å3": {"Ba": 27.7, "Ir": 25.0, "In": 25.4}}, "structure": {"cell": {"a": 8.29}, "sites": [["Ba", "6b", 0, 0.5, 0.5], ["Ir", "8c", 0.1156, 0.1156, 0.1156], ["In", "8c", 0.2998, 0.2998, 0.2998]], "relaxed_in": "r²SCAN", "starting_structure": "a calculated one, made by putting other elements into a structure from the Materials Project or the Crystallography Open Database and relaxing it with the learned potential PET-OMat"}, "ground_state": {"method": "r²SCAN", "program": "our DFT code", "energy_above_hull_meV_per_atom": 39, "magnetic_order": "none"}, "run_times": {"this_property": ["Our DFT code, r²SCAN single point with Bader charges (11 atoms, 7×7×7 k-mesh): 26 s on 4 vCPUs (AMD EPYC)."]}}